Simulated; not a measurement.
{"formula": "Mg4CdIn3", "space_group": "P4/mmm", "property": "plasma frequency and Fermi velocity", "method": {"name": "r²SCAN", "program": "The DFT code and BoltzTraP2 26.3.1", "known_error": "In our tests on 28 metals, its plasma frequencies missed the measured ones by 13% in the median and were mostly too high, most of all in the magnets Fe and FeSn, at 1.7 and 2.6 times the measured."}, "notes": ["BoltzTraP2 interpolated the bands from 13448 irreducible k-points. The sums over the Fermi surface are at 300 K, without spin–orbit coupling. The plasma frequency is Drude's, unscreened. All electrons are taken to have one mean free path λ, which isn't calculated. Correlations that make electrons heavier are left out."], "structure": {"cell": {"a": 3.212, "c": 17.309}, "sites": [["Mg", "2g", 0, 0, 0.1185], ["Mg", "2g", 0, 0, 0.3733], ["Cd", "1c", 0.5, 0.5, 0], ["In", "1d", 0.5, 0.5, 0.5], ["In", "2h", 0.5, 0.5, 0.2465]], "relaxed_in": "r²SCAN", "starting_structure": "a calculated one from the Alexandria database"}, "values": {"plasma_frequency_eV": 8.73, "rms_fermi_velocity_1e5_m_per_s": 13.3, "resistivity_times_mean_free_path_1e-16_ohm_m2": 9.01, "lowest_plasma_frequency_eV": 8.02, "highest_plasma_frequency_eV": 9.06, "resistivity_times_mean_free_path_along_best_axis_1e-16_ohm_m2": 8.48, "resistivity_times_mean_free_path_along_worst_axis_1e-16_ohm_m2": 10.3}, "ground_state": {"method": "r²SCAN", "program": "dft", "energy_above_hull_meV_per_atom": 5, "magnetic_order": "none"}, "notes_on_the_results": {"notes": ["The plasma frequency is 9.06 eV in the ab plane and 8.02 along c, with a root mean square of 8.73. On their own k-mesh, these sums have 0.37 states per eV and atom at the Fermi level.", "The resistivity times λ is 8.48 × 10⁻¹⁶ Ω m² in the ab plane and 10.3 along c, with a harmonic mean of 9.01."]}, "run_times": {"this_property": ["r²SCAN single point with band energies, 2 runs (8 atoms, 288 k-points): 20 s (bands at 57 k-points) and 28 s (bands at 132 k-points) on 4 vCPUs (Intel Xeon).", "r²SCAN single point with band energies, 16 runs (8 atoms, 288 k-points): from 8 s (bands at 308 k-points) to 57 s (bands at 2,690 k-points) on 16 vCPUs, summing to 7.9 min.", "BoltzTraP2, band interpolation and Boltzmann transport, 5 runs (8 atoms): from 10 s (7 bands, 132 irreducible k-points) to 33 s (7 bands, 1,936 irreducible k-points) on 4 vCPUs (Intel Xeon), summing to 83 s.", "BoltzTraP2, band interpolation and Boltzmann transport, 2 runs (8 atoms, 7 bands): 3.2 min (5,115 irreducible k-points) and 15 min (13,448 irreducible k-points) on 32 vCPUs (AMD EPYC).", "Together these used 12 vCPU-hours."]}}